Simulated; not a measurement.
{"formula": "BaSiN2", "space_group": "Cmce", "property": "pair of antisites", "of": {"defect": "Ba and Si on each other's sites", "ends_as": "another defect, in which an exchanged atom lies far from the site that it was given", "charge": 0}, "method": {"name": "r²SCAN supercell, relaxed in a fixed cell", "program": "dft", "known_error": "It wasn't checked against measurement; in our tests larger cells changed it by up to 0.52 eV, and may change it by more where the two atoms aren't neighbours or leave their sites."}, "notes": ["Two nearby atoms of unlike elements, from among Ba and Si, were exchanged in a supercell of 96 atoms that repeats every 11.4 Å, and all atoms were relaxed in the fixed cell.", "Only the neutral defect was calculated, though in a crystal with a gap a charged one may cost less.", "The remaining notes are on the crystal's structure and ground state.", "The gap in r²SCAN is typically 20 to 30% too narrow, by our tests."], "caution": "Some of these results are doubtful; see the notes after them.", "values": {"energy_to_exchange_two_nearby_atoms_eV": 9.39}, "structure": {"cell": {"a": 5.612, "b": 11.447, "c": 7.594}, "sites": [["Ba", "8f", 0, 0.1639, 0.0639], ["Si", "8f", 0, 0.0487, 0.6402], ["N", "8e", 0.25, 0.4045, 0.25], ["N", "8f", 0, 0.1012, 0.4201]], "relaxed_in": "r²SCAN", "starting_structure": "a measured one from the Crystallography Open Database"}, "ground_state": {"method": "r²SCAN", "program": "dft", "energy_above_hull_meV_per_atom": 0, "magnetic_order": "none"}, "notes_on_the_results": {"notes": ["The cheapest pair is Ba–Si (3.48 Å), whose exchange takes 9.39 eV.", "The exchanged Si ends 1.4 Å and the exchanged Ba ends 0.9 Å from the site that it was given, so the energy is that of what the swap turns into, and not of a plain pair of antisites. The distances that shorten by 0.4 Å or more, to under 3.6 Å, are 1 Ba–N from 2.90 to 2.44 Å, 1 Ba–Si from 3.48 to 2.94 Å, 3 N–Si from 2.88 to 1.68 Å, 2 Ba–N from 3.40 to 2.65 Å, 1 Ba–Si from 4.28 to 3.05 Å, 2 Ba–N from 3.92 to 2.97 Å and 9 more, which may include new bonds. In all, 1 Si, 2 Ba and 3 N move by 0.6 to 1.4 Å.", "The crystal's gap in r²SCAN is 3.42 eV, and the swap leaves 2.0 empty states in it, about 2.3 eV above the valence band. Further empty levels lie down to about 0.3 eV under the conduction band, and its filled levels lie up to about 0.3 eV above the valence band.", "A learned potential (PET-OMat) gave DFT its first guess, and found no other low minimum by pushing the atoms around this pair, leaving aside any in which it goes back. Further pairs were relaxed only with that potential, which puts Ba–Si (3.31 Å), Ba–Si (3.47 Å), Ba–Si (3.76 Å) and Ba–Si (3.34 Å) higher, though it can misrank them."]}, "run_times": {"this_property": ["The learned potential PET-OMat, relaxations of a supercell with an antisite pair (96 atoms, 5 defect positions): 2.8 min on 16 vCPUs (AMD EPYC).", "r²SCAN relaxation in a fixed cell, 2 runs (96 atoms, 4 k-points, 7 steps): 29 to 37 s each on 16 vCPUs (AMD EPYC).", "r²SCAN single point, 3 runs (96 atoms): from 27 s (4 k-points, spin-polarised) to 40 s (16 k-points) on 16 vCPUs (AMD EPYC), summing to 97 s.", "r²SCAN single point (16 atoms, 96 k-points): 10 s on 4 vCPUs (AMD EPYC).", "r²SCAN single point (16 atoms, 24 k-points): 4 s on 4 vCPUs (Intel Xeon 6975P-C).", "Together these used 90 vCPU-minutes.", "Its runs, timed or not, include those on the perfect crystal."]}}